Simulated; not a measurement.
{"formula": "NaCuInCl6", "space_group": "C2", "property": "band gap", "method": {"name": "HSE06, without phonons or spin–orbit coupling", "program": "dft", "known_error": "In our tests on 44 magnetic insulators of 3d metals, HSE06 missed the measured gap, mostly an edge of absorption, by 0.7 eV on average, and was usually too wide."}, "notes": ["Whether the gap is direct is judged in the zone of the magnetic cell, which is twice as large as the crystal's primitive cell and folds its bands.", "Excitations within a partly filled d shell can absorb light far below this gap.", "HSE06 with spin–orbit coupling isn't set up here for magnets.", "Spin–orbit coupling, which is left out, may change this gap.", "The remaining notes are on the crystal's structure and ground state.", "r²SCAN+rVV10 can choose the wrong magnetic order, or give one to a crystal that really has none."], "caution": "The crystal's structure or ground state is in some doubt; see the notes after the results.", "values": {"band_gap_eV": 2.91, "gap_type": "direct", "least_direct_gap_eV": 2.91, "band_gap_with_spin_orbit_eV": null, "sizes_of_the_largest_moments_within_atomic_spheres_μB": {"Cu": 0.69}}, "structure": {"cell": {"a": 6.59, "b": 10.591, "c": 6.075, "beta": 93.54}, "sites": [["Na", "2a", 0, 0, 0], ["Cu", "2b", 0, 0.3263, 0.5], ["In", "2b", 0, 0.6696, 0.5], ["Cl", "4c", 0.134, 0.4837, 0.732], ["Cl", "4c", 0.172, 0.1741, 0.7127], ["Cl", "4c", 0.1772, 0.8174, 0.7548]], "relaxed_in": "r²SCAN+rVV10", "starting_structure": "a calculated one from the Alexandria database"}, "ground_state": {"method": "r²SCAN+rVV10", "program": "dft", "energy_above_hull_meV_per_atom": 19, "band_gap_eV": 0.9, "magnetic_order": "antiferromagnetic", "kind_of_order_is_decided_in_this_method": false}, "notes_on_the_results": {"notes": ["The remaining notes are on the crystal's structure and ground state.", "The crystal's relaxation began in space group P312 with 9 atoms in the primitive cell, and didn't keep that symmetry.", "The magnetic order is undecided, since the lowest states are too close to rank with confidence.", "The gap depends on the order: in r²SCAN+rVV10 and on the same k-points, another state, with a net moment of 1.0 μB per formula unit, has a gap that is 0.07 eV narrower."]}, "run_times": {"this_property": ["HSE06 single point with band energies (18 atoms, 18 k-points, bands at 9 k-points, spin-polarised): 71 s on 16 vCPUs (Intel Xeon)."]}}